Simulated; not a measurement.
{"property": "XPS core-level shifts at a defect", "host": "zinc-blende GaAs", "formula": "GaAs", "space_group": "F-43m", "defect": "S on a site of As", "symbol": "S_As(+1)", "charge": 1, "series": ["Core-level shifts of the host's atoms around a guest on a site of As in zinc-blende GaAs"], "method": "Every value is calculated by DFT, and not measured, in the plane-wave PAW program VASP 6.6.1. The cell has 216 sites, on a lattice from r²SCAN in our DFT code, with one mean-value k-point, a cutoff of 410 eV, a finer grid for the density than usual and the PAW files As_GW, Ga_GW and S_GW. The Ga that gets a hole has Ga_d_GW instead, whose d shell is in the valence, both with the hole and without, but not in the relaxation or the table of atoms. The start is the lowest state of this charge in an earlier search of many sites, shapes and spins, in r²SCAN and HSE06. Its relaxation is in the meta-GGA r²SCAN, as a closed shell. That state's bonds, charges and core levels are used to choose at most three atoms, within 5.5 Å of the defect. On that structure, r²SCAN, the screened hybrid HSE06 and the GGA PBEsol give each one's binding energy as the difference of two total energies (ΔSCF), without and with a whole core hole. Its electron leaves the cell, the valence electrons relax, and the atoms and the other core electrons are held. The hole has no spin, and there is no spin–orbit coupling. Such an energy holds a constant of the PAW file, so only its shift is given, from a reference in the same supercell. Our own code aligns each cell with the perfect one by its far atoms' core levels, and takes out the potential of a charged defect's images, as Kumagai and Oba's point charges (Phys. Rev. B 89, 195205) in the crystal's calculated static permittivity. Bader charges are from critic2, with the smooth valence density summed in the whole density's basins, so they can differ from all-electron ones. The warm-ups start from neutral atoms' density, which in a charged cell draws a harmless warning from VASP's mixer (BRMIX).", "definitions": "A positive shift is to a higher binding energy. It's that between two peaks of one sample, with one Fermi level, in the limit of few defects. A defect that moves the Fermi level also moves all the peaks together, which isn't counted. A charged defect's own potential is counted, with no screening by free carriers or by a nearby defect of the other sign. The initial-state part is from the Kohn–Sham core level in the ground state, and the screening part is the rest, which is negative where the electrons screen the hole better than at the reference. The final state is the one that an SCF with a closed shell reached, and there are no satellites, widths or intensities. Few atoms lie beside a dilute defect, so a shift doesn't show that its peak could be seen. A small v is a vacancy.", "lab_check": "This method missed its lab check, whose mark was a mean miss of 25%. On 36 shifts of a host's atom with one or two known bonds changed, r²SCAN's mean miss was 0.63 eV, or 56% of the measured shifts' mean size (59% in HSE06 and 52% in PBEsol). Of the 34 that were measured at 0.3 eV or more, it gave 33 the right sign and 1 almost no shift, but it gave the smaller shift of Si–H in silicon the wrong sign. All are lines of O, C, Si, Ge or As, so no metal's line was checked, and none was measured at a lone defect in a bulk crystal. They are of the same bond at a surface, at an interface or in a film, where its strain, screening and charge differ. Our shift was too large in 13 of the 14 where our defect was charged (mostly O–H), and too small in 15 of the 22 where it was neutral. On 6 shifts between two forms of a guest, mostly in heavily doped or implanted samples, r²SCAN's mean miss was 2.55 eV (89%), with every sign right. Most of that miss is from two shifts in SiO₂ between forms of opposite charge, which it made about 2.5 times too large.", "known_error": "In our tests in r²SCAN, a cell about twice as large moved 35 shifts at 16 charged defects by a mean 0.02 eV (1.5% of their mean size) and at most 0.08, and 12 shifts at 6 neutral ones by a mean 0.04 eV (6%) and at most 0.15, at a deep defect in silicon. A cutoff of 600 eV with harder PAW files for the light elements moved 20 shifts by a mean 0.01 eV (0.7%). Like atoms' core levels in the perfect cells differ by up to 0.04 eV, and mostly by under 0.01, so a shift of under 0.1 eV means little. Searching 61 defects again, with three times the random moves, found a lower state at 7 of their 183 stable charges (4%).", "notes": ["S's own line isn't given, as this defect is the reference for S's other forms in this crystal.", "With one k-point, atoms that should be alike beside a deep defect in silicon can differ in their places and shifts, and the most shifted of them is the one given. This host's narrow gap probably gives it the same error.", "This PAW file for As freezes the shallow 3d shell that holds the hole, which can put its shifts off, above all beside O or F. "], "lines": [{"line": "Ga 2p", "atom": "Ga5", "which": "the Ga whose bonds the defect changes most, or one of several such, which is on or near a site of its own, 2.5 Å from the nearest part of the defect", "neighbours_in_r²SCAN": "3 As at 2.44 Å and 1 S at 2.49 Å", "Bader_charge_in_r²SCAN_e": 0.75, "against": "the line of Ga in the perfect crystal", "shift_eV": {"r²SCAN": 0.63, "HSE06": 0.65, "PBEsol": 0.57}, "agreement_between_methods": "The three methods agree on the sign. They span 0.08 eV, or 13% of their mean size.", "parts_in_r²SCAN_eV": {"initial_state": 0.55, "screening": 0.08}, "alignment_and_images_included_in_r²SCAN_eV": 0.17, "reference_sites_in_r²SCAN": [{"neighbours": "4 As at 2.45 Å", "Bader_charge_e": 0.67}]}, {"line": "As 3d", "atom": "As13", "which": "of the As at and around the defect, the one with the largest initial-state shift, which is on or near a site of its own, 4.0 Å from the nearest part of the defect", "neighbours_in_r²SCAN": "4 Ga at 2.44 to 2.47 Å", "Bader_charge_in_r²SCAN_e": -0.66, "against": "the line of As in the perfect crystal", "shift_eV": {"r²SCAN": 0.28, "HSE06": 0.28, "PBEsol": 0.26}, "agreement_between_methods": "The three methods agree on the sign. They span 0.02 eV, or 7% of their mean size.", "parts_in_r²SCAN_eV": {"initial_state": 0.28, "screening": 0.0}, "alignment_and_images_included_in_r²SCAN_eV": 0.16, "reference_sites_in_r²SCAN": [{"neighbours": "4 Ga at 2.45 Å", "Bader_charge_e": -0.67}]}], "structure_in_r²SCAN": {"shape": "One S lies on a 4-fold site of As, with 4 Ga at 2.48 to 2.49 Å.", "largest_force_eV_per_Å": 0.02, "triplet_above_the_closed_shell_at_this_structure_and_k_point_eV": 1.52, "primitive_cell_Å": ["2.8340 -2.8341 0.0000", "-2.8340 0.0000 -2.8340", "2.8340 2.8341 0.0000"], "supercell_matrix": [[3, 6, 3], [3, 0, 3], [3, 0, -3]], "nearest_image_Å": 17}, "run_times": ["r²SCAN relaxation in VASP, with core levels and a triplet's single point (216 atoms): 1,499 s on 16 vCPUs (AMD EPYC).", "r²SCAN relaxation of the perfect cell in VASP, with core levels (216 atoms): 655 s on 16 vCPUs (AMD EPYC).", "r²SCAN single point in VASP, and its Bader charges in critic2, 2 runs (216 atoms): 976 to 1,073 s each on 16 vCPUs (AMD EPYC).", "r²SCAN single points without a core hole and with each, in VASP, from a semilocal warm-up, 4 runs (216 atoms): 730 to 1,392 s each on 16 vCPUs (AMD EPYC).", "HSE06 single point without a core hole, in VASP, from a semilocal warm-up, 4 runs (216 atoms): 1,531 to 2,705 s each on 16 vCPUs (AMD EPYC, Intel Xeon).", "HSE06 single point with a core hole, in VASP, from a semilocal warm-up, 4 runs (216 atoms): 1,613 to 2,638 s each on 16 vCPUs (AMD EPYC, Intel Xeon).", "PBEsol single points without a core hole and with each, in VASP, from a semilocal warm-up, 4 runs (216 atoms): 422 to 750 s each on 16 vCPUs (AMD EPYC).", "PBEsol single point without a core hole, in VASP, from a semilocal warm-up (216 atoms): 140 s on 16 vCPUs (Intel Xeon)."]}